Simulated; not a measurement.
{"formula": "C24H16CuF6O4", "space_group": "P-1", "property": "Bader charges", "method": {"name": "r²SCAN+rVV10, with Bader's analysis of the density", "program": "our DFT code", "known_error": "In our tests on over 100 crystals, our DFT code's and VASP's mean charges of an element differed by 0.01 e in the median, and by about 0.3 e at most, in perchlorates, where our DFT code's match a calculation with all the electrons."}, "notes": ["Sites are numbered by element in the order of the structure's list, and are given only where an element's atoms differ by 0.05 e or more.", "A Bader charge is not an oxidation state: in a salt it's usually smaller, and in an alloy it also counts how the atoms share the space.", "Our own script averages the atoms' charges, and gives any maximum of the density on a bond between two like atoms of a non-metal or metalloid to those atoms.", "The remaining notes are on the crystal's structure and ground state.", "r²SCAN binds monovalent Cu in oxides too weakly against divalent Cu and the metal, by about 0.1 eV for each Cu atom in our test against measurement. So it makes Cu₂O unstable against CuO and Cu, though the real one is stable.", "Without a U, the gap in r²SCAN+rVV10 of a compound with moments on an open d shell can be several times too narrow.", "r²SCAN+rVV10 can choose the wrong magnetic order, or give one to a crystal that really has none."], "caution": "The crystal's structure or ground state is in some doubt; see the notes after the results.", "structure": {"cell": {"a": 6.454, "b": 9.253, "c": 9.309, "alpha": 67.69, "beta": 73.04, "gamma": 86.12}, "sites": [["Cu", "1a", 0, 0, 0], ["H", "2i", 0.1173, 0.8587, 0.6273], ["H", "2i", 0.1752, 0.1444, 0.5427], ["H", "2i", 0.3169, 0.3588, 0.5832], ["H", "2i", 0.3331, 0.6752, 0.794], ["H", "2i", 0.3747, 0.3155, 0.8427], ["H", "2i", 0.4038, 0.2203, 0.1175], ["H", "2i", 0.4367, 0.539, 0.3101], ["H", "2i", 0.4077, 0.6659, 0.5018], ["C", "2i", 0.1215, 0.5278, 0.2049], ["C", "2i", 0.1411, 0.7046, 0.1666], ["C", "2i", 0.2359, 0.9035, 0.664], ["C", "2i", 0.267, 0.0638, 0.6176], ["C", "2i", 0.3029, 0.7618, 0.2046], ["C", "2i", 0.3154, 0.924, 0.1759], ["C", "2i", 0.3559, 0.8002, 0.7582], ["C", "2i", 0.415, 0.1237, 0.6662], ["C", "2i", 0.4586, 0.2961, 0.6115], ["C", "2i", 0.4691, 0.981, 0.2348], ["C", "2i", 0.481, 0.6632, 0.2617], ["C", "2i", 0.5025, 0.8578, 0.8083], ["O", "2i", -0.0005, 0.7788, 0.1], ["O", "2i", 0.2035, 0.027, 0.1008], ["F", "2i", 0.0472, 0.5082, 0.8324], ["F", "2i", 0.0934, 0.44, 0.3638], ["F", "2i", 0.3004, 0.4802, 0.1199]], "relaxed_in": "r²SCAN+rVV10", "starting_structure": "a measured one from the Crystallography Open Database"}, "values": {"mean_charges_e": {"Cu": 1.24, "H": 0.05, "C": 0.28, "O": -1.17, "F": -0.68}, "charges_of_unlike_sites_e": {"H1": 0.05, "H2": 0.05, "H3": 0.02, "H4": 0.06, "H5": 0.06, "H6": 0.09, "H7": 0.02, "H8": 0.02, "C1": 1.86, "C2": 0.82, "C3": -0.03, "C4": -0.02, "C5": 0.0, "C6": 0.81, "C7": -0.02, "C8": -0.02, "C9": 0.03, "C10": -0.04, "C11": 0.04, "C12": -0.04}, "mean_basin_volumes_Å3": {"Cu": 11.0, "H": 6.7, "C": 8.9, "O": 14.2, "F": 15.5}}, "ground_state": {"method": "r²SCAN+rVV10", "program": "our DFT code", "energy_above_hull_meV_per_atom": 259, "magnetic_order": "ferromagnetic", "kind_of_order_is_decided_in_this_method": false}, "notes_on_the_results": {"notes": ["The remaining notes are on the crystal's structure and ground state.", "Its volume ends 8% smaller than in the measured structure from which it began. The calculation leaves out thermal and zero-point expansion.", "The magnetic order is undecided, since the lowest states are too close to rank with confidence."]}, "run_times": {"this_property": ["Our DFT code, r²SCAN+rVV10 single point with Bader charges (51 atoms, 96 k-points, spin-polarised): 3.9 min on 16 vCPUs (Intel Xeon)."]}}